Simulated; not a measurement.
{"formula": "La3Ni2O7", "space_group": "Cmcm", "property": "electric field gradients and quadrupole couplings", "method": {"name": "r²SCAN+U (U = 2.4 eV on Ni)", "program": "our DFT code", "known_error": "In our tests on 74 crystals, none a known magnet or with a U, 83 quadrupole couplings lay typically 10% from the measured ones, but small ones can be far off, and in four salts with nearly degenerate d orbitals Fe's Mössbauer splittings were mostly 1.6 to 3 times too large."}, "notes": ["The gradients are for atoms at rest. Vzz is the tensor's principal value of largest size. A coupling is the size of eQVzz/h, for the isotope's tabulated quadrupole moment Q (Stone, IAEA, INDC(NDS)-0833, 2021). A site's number counts its element's sites in the structure's order.", "The gradient at Ni is less sure than the known error says. In our repeats of gradients over 0.3 × 10²¹ V/m² that passed our other checks, our DFT code's and VASP's sizes differed by over a quarter at 17 of 48 sites of Ni and 12 of 44 of Ir, against 4% of all others.", "The gradients are those of the magnetic state, whose order, uneven filling of the orbitals or slight distortion can give a site a gradient or an asymmetry that the structure's symmetry forbids. Where it makes a site's atoms differ, the largest is given. An NQR line leaves out the hyperfine field of that order, which would split it.", "The remaining notes are on the crystal's structure and ground state.", "r²SCAN+U can choose the wrong magnetic order, or give one to a crystal that really has none."], "caution": "Some of these results are doubtful; see the notes after them.", "values": {"sites": {"La1": {"Vzz_1e21_V_per_m2": 8.54, "asymmetry": 0.82, "Vzz_axis": "along a", "isotope": "139La", "quadrupole_coupling_size_MHz": 42.6, "highest_NQR_line_MHz": 8.45}, "La2": {"Vzz_1e21_V_per_m2": -16.2, "asymmetry": 0.01, "Vzz_axis": "at 37° to its shortest bond (to O)", "isotope": "139La", "quadrupole_coupling_size_MHz": 80.8, "highest_NQR_line_MHz": 17.3}, "Ni": {"Vzz_1e21_V_per_m2": 1.76, "asymmetry": 0.04, "isotope": "61Ni", "quadrupole_coupling_size_MHz": 6.88, "highest_NQR_line_MHz": 3.44}, "O1": {"Vzz_1e21_V_per_m2": 7.52, "asymmetry": 0.12, "isotope": "17O", "quadrupole_coupling_size_MHz": 4.65, "highest_NQR_line_MHz": 1.39}, "O2": {"Vzz_1e21_V_per_m2": 7.74, "asymmetry": 0.08, "isotope": "17O", "quadrupole_coupling_size_MHz": 4.79, "highest_NQR_line_MHz": 1.44}, "O3": {"Vzz_1e21_V_per_m2": 8.54, "asymmetry": 0.0, "isotope": "17O", "quadrupole_coupling_size_MHz": 5.28, "highest_NQR_line_MHz": 1.59}, "O4": {"Vzz_1e21_V_per_m2": -1.26, "asymmetry": 0.81, "isotope": "17O", "quadrupole_coupling_size_MHz": 0.778, "highest_NQR_line_MHz": 0.212}}}, "structure": {"cell": {"a": 20.246, "b": 5.532, "c": 5.43}, "sites": [["La", "4c", 0, 0.2512, 0.25], ["La", "8g", 0.1796, 0.239, 0.25], ["Ni", "8g", 0.0973, 0.748, 0.25], ["O", "4c", 0, 0.6854, 0.25], ["O", "8e", 0.0871, 0, 0], ["O", "8e", 0.3915, 0, 0], ["O", "8g", 0.2038, 0.7969, 0.25]], "relaxed_in": "r²SCAN+U (U = 2.4 eV on Ni)", "starting_structure": "a measured one from the Crystallography Open Database"}, "ground_state": {"method": "r²SCAN+U", "program": "our DFT code", "energy_above_hull_meV_per_atom": 5, "magnetic_order": "ferromagnetic", "kind_of_order_is_decided_in_this_method": false}, "notes_on_the_results": {"notes": ["At Ni, O1, O2, O3 and O4, a coarser mesh of k-points may change the gradient by up to a quarter, or by 0.04 × 10²¹ V/m² where it is small.", "Where the asymmetry is near 1, Vzz's sign and axis say little.", "The remaining notes are on the crystal's structure and ground state.", "The magnetic order is undecided, since the lowest states are too close to rank with confidence.", "The electrons with a U may settle in several states, and this is the lowest that a search found in this cell.", "The ground state's Fermi level lies about 1.4 eV below a gap of about 0.6 eV, with 2 holes between them for every 24 atoms.", "The crystal comes out as a metal with its U, which suits insulators: a U favours moments, and an order of charges or orbitals that would open a gap can be missed."]}, "run_times": {"this_property": ["Our DFT code, r²SCAN+U single point with electric field gradients, 2 runs (24 atoms, spin-polarised): 48 s (320 k-points) and 1.8 min (720 k-points) on 16 vCPUs (AMD EPYC)."]}}